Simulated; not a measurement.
{"series": "Reduction of Ti(IV) with 4 × L, at a net charge of −2, to Ti(III), with a proton for each electron", "what_changes": "the ligand L", "about": "These values are gathered from the members' own records, and the series may have further members that aren't given here. A pair of members is compared in the methods that have both. The methods disagree on it if two put it in opposite orders, each by more than any stated margin, and it's otherwise too close to tell if one is within that margin. Signs are counted likewise. A percentage is null where the mean size is within the margin. Agreement between methods doesn't show that they're right.", "quantities": [{"quantity": "standard potential against the hydrogen electrode, in V, with 12 outer waters", "methods_and_checks": ["Single points in def2-TZVPD and SMD water, with any CCSD(T) in a local approximation (DLPNO) and near its basis limit, on B3LYP-D4's structures and vibrations of the lowest forms that a learned potential proposed, at 25 °C. Any CCSD(T) has ωB97M-V's outer waters. All methods share their arrangements, which scatter by about 6 kJ/mol a solute, so small differences between members may be chance. Against 76 potentials that were measured, or follow from measured constants, ωB97M-V's values with 12 outer waters were 0.20 V off on average (34% of their mean size), with a mean error of +0.12. The other methods' average misses were: PBE0-D3(BJ) 0.19, r²SCAN-D4 0.31, CCSD(T) 0.08 (on 12). Between like-charged cases that differ only in the ion or the ligand, the 104 changes were off by 35% of their measured mean size, and 96% of the 83 of 0.2 V or more had the right sign. Within one oxidation state, the 46 changes were off by 14% of their measured mean size, and 100% of the 35 of 0.2 V or more had the right sign. The check of ωB97M-V, whose marks were 0.3 V, 50% and 85%, was passed."], "members": [{"member": "chloride", "note": "[TiOCl₄(H₂O)]²⁻ + H⁺ + e⁻ ⇌ [TiCl₄(OH)(H₂O)]²⁻.", "ωB97M-V": 0.25, "PBE0-D3(BJ)": 0.13, "r²SCAN-D4": -0.36}, {"member": "fluoride", "note": "[TiOF₄]²⁻ + H₂O + H⁺ + e⁻ ⇌ [TiF₄(OH)(H₂O)]²⁻.", "ωB97M-V": -0.08, "PBE0-D3(BJ)": -0.31, "r²SCAN-D4": -0.75}], "agreement": {"margin": 0.05, "all methods": {"on_each_member's_sign": {"agree": 1, "disagree": 1}, "on_each_pair's_order": {"agree": 1, "disagree": 0}}, "PBE0-D3(BJ) against ωB97M-V": {"on_each_member's_sign": {"agree": 2, "disagree": 0}, "on_each_pair's_order": {"agree": 1, "disagree": 0}, "mean_difference": -0.175, "mean_absolute_difference_as_percent_of_the_mean_size": 106.1, "mean_absolute_difference_in_changes_between_members_as_percent_of_their_mean_size": 33.3}, "r²SCAN-D4 against ωB97M-V": {"on_each_member's_sign": {"agree": 1, "disagree": 1}, "on_each_pair's_order": {"agree": 1, "disagree": 0}, "mean_difference": -0.64, "mean_absolute_difference_as_percent_of_the_mean_size": 387.9, "mean_absolute_difference_in_changes_between_members_as_percent_of_their_mean_size": 18.2}}}, {"quantity": "standard potential against the hydrogen electrode, in V, with no outer waters", "methods_and_checks": ["Single points in def2-TZVPD and SMD water, with any CCSD(T) in a local approximation (DLPNO) and near its basis limit, on B3LYP-D4's structures and vibrations of the lowest forms that a learned potential proposed, at 25 °C. Each species' form was chosen by ωB97M-V, allowing for outer waters, and so needn't be its lowest without them, or in another method. Against 76 potentials that were measured, or follow from measured constants, ωB97M-V's values with no outer waters were 0.47 V off on average (83% of their mean size), with a mean error of +0.43. The other methods' average misses were: PBE0-D3(BJ) 0.36, r²SCAN-D4 0.27, LC-ωPBE-D3(BJ) 0.44, CCSD(T) 0.29 (on 12). Between like-charged cases that differ only in the ion or the ligand, the 104 changes were off by 29% of their measured mean size, and 99% of the 83 of 0.2 V or more had the right sign. Within one oxidation state, the 46 changes were off by 18% of their measured mean size, and 100% of the 35 of 0.2 V or more had the right sign. The check of ωB97M-V, whose marks were 0.3 V, 50% and 85%, was missed."], "members": [{"member": "chloride", "note": "[TiOCl₄]²⁻ + H₂O + H⁺ + e⁻ ⇌ [TiCl₄(OH)(H₂O)]²⁻.", "ωB97M-V": 0.01, "PBE0-D3(BJ)": -0.22, "r²SCAN-D4": -0.64, "LC-ωPBE-D3(BJ)": 0.0}, {"member": "fluoride", "note": "[TiOF₄]²⁻ + H₂O + H⁺ + e⁻ ⇌ [TiF₄(OH)(H₂O)]²⁻.", "ωB97M-V": -0.62, "PBE0-D3(BJ)": -0.84, "r²SCAN-D4": -1.28, "LC-ωPBE-D3(BJ)": -0.62}], "agreement": {"margin": 0.05, "all methods": {"on_each_member's_sign": {"agree": 1, "disagree": 0, "too_close_to_tell": 1}, "on_each_pair's_order": {"agree": 1, "disagree": 0}}, "PBE0-D3(BJ) against ωB97M-V": {"on_each_member's_sign": {"agree": 1, "disagree": 0, "too_close_to_tell": 1}, "on_each_pair's_order": {"agree": 1, "disagree": 0}, "mean_difference": -0.225, "mean_absolute_difference_as_percent_of_the_mean_size": 71.4, "mean_absolute_difference_in_changes_between_members_as_percent_of_their_mean_size": 1.6}, "r²SCAN-D4 against ωB97M-V": {"on_each_member's_sign": {"agree": 1, "disagree": 0, "too_close_to_tell": 1}, "on_each_pair's_order": {"agree": 1, "disagree": 0}, "mean_difference": -0.655, "mean_absolute_difference_as_percent_of_the_mean_size": 207.9, "mean_absolute_difference_in_changes_between_members_as_percent_of_their_mean_size": 1.6}, "LC-ωPBE-D3(BJ) against ωB97M-V": {"on_each_member's_sign": {"agree": 1, "disagree": 0, "too_close_to_tell": 1}, "on_each_pair's_order": {"agree": 1, "disagree": 0}, "mean_difference": -0.005, "mean_absolute_difference_as_percent_of_the_mean_size": 1.6, "mean_absolute_difference_in_changes_between_members_as_percent_of_their_mean_size": 1.6}}}]}